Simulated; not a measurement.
{"formula": "ZrSe2", "space_group": "P-3m1", "property": "the gap and the moments in HISS, a hybrid with two range separations", "method": {"name": "a middle-range hybrid, starting from the crystal as relaxed in r²SCAN+rVV10", "program": "dft", "run_in": "HISS", "in_general": "HISS has exact exchange only at middle range (Lucero et al., 2012). Spin–orbit coupling and zero-point motion are left out. Allowing for those, in our tests it usually beat HSE06 in main-group semiconductors above 1.5 eV (tetrahedral ones mostly within 0.3), copper and silver halides, and wide-gap ionic crystals, though there it stays too narrow. Narrower gaps were too wide, and transition-metal oxides' by up to 3 eV. The DFT code gives the levels and the moments, and our own scripts find the band edges among them.", "caveats": ["The authors of HISS fitted its three parameters partly to the band gaps of a small set of solids, and this crystal may have been among them."]}, "notes": ["The DFT code calculated the crystal as relaxed in r²SCAN+rVV10, with no atom moved, in HISS, which has exact exchange only at middle range, on PBE: at most 36%, where two electrons are 0.8 Å apart, and none where they meet or are far apart."], "structure": {"cell": {"a": 3.788, "c": 6.183}, "sites": [["Zr", "1a", 0, 0, 0], ["Se", "2d", "1/3", "2/3", 0.2537]], "relaxed_in": "r²SCAN+rVV10", "starting_structure": "a calculated one from the Materials Project"}, "values": {"band_gap_by_HISS_in_eV": 1.28, "excess_of_the_least_direct_gap_over_the_band_gap_by_HISS_in_eV": 0.91}, "notes_on_the_results": {"notes": ["Band gap (HISS): 1.28 eV, indirect, from Γ to L. The least direct gap is 2.19 eV, at Γ. r²SCAN+rVV10's own gap is 0.59 eV, and its least direct gap is 1.34 eV."]}, "run_times": {"this_calculation": ["HISS single point with band energies (3 atoms, 240 k-points, bands at 4 k-points): 25 s on 16 vCPUs (AMD EPYC)."]}}